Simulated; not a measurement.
{"film": "amorphous InGaZnO₄", "defect": "one N in place of an O", "series": "N atoms in place of O in amorphous InGaZnO₄, from site to site", "method": "Plane-wave PAW DFT in our DFT code, at the one k-point (¼, ¼, ¼) and at the film's own fixed lattice. r²SCAN found the structures, with the middle of a smooth cutoff at 330 eV in the searches and then at 540 eV. HSE06, DD-PBE0 and HISS are single points at those structures, at 510 eV. DD-PBE0 has 1/ε∞ = 0.276 of exact exchange, by the film's calculated ε∞, and HISS is a double range-separated hybrid. An even number of electrons was relaxed without spin, and then tested for a lower magnetic state in r²SCAN, but not in the hybrids. \"HSE06, relaxed\" is no single point, but has each structure converged again in HSE06. At each charge DFT relaxed starting structures about the site. Where a first round of those gave a form of the wanted sort, with an even number of electrons, a learned potential proposed more. The lowest form of that sort was taken, which needn't be the lowest in the cell. Where hops were searched, it then settled, step by step, into any lower minimum that it reaches with its charge kept, either over less than 0.2 eV or, if that minimum is no hop away, by a way no higher than its lowest hop. The film wasn't annealed about it. At −1 it's the ion N³⁻ at the chosen O's site, or within 2.5 Å of it. At 0 that N has one hole, and at +1 it's bonded to a neighbouring O, wherever the two then lie. A lone N with two holes, or one that is bonded to several O, wasn't searched. A single hole counts as trapped if two atoms have at least 0.45 of its spin in r²SCAN, by Hirshfeld's moments. r²SCAN tends to spread a hole, and to distort the film too little about it. It may find none where a hybrid would, and the hybrids' single points may bind one too weakly. That, or a missed form, would make the correlation energy U too low. A formation energy has the Fermi level at the same method's conduction edge, counts N from ½N₂ and O from ½O₂ at rest, and has Kumagai and Oba's correction for a charge's images. A level (q/q′) is the Fermi level at which those charges' lowest forms tie. Unless they say otherwise, levels are counted from the same method's conduction edge in the perfect cell, with its atoms at rest, so a positive one is in the band. The valence edge is that cell's highest filled level, and a level under it means that the holes would rather be in the band. Two charges' forms may lie at different places, and what is calculated from both then includes the energy of that move. The edges are from a 2×2×2 mesh through Γ. Electrons that spread over more than a quarter of the atoms are the band's, and give no value. Atoms' charges and spins, lengths and harmonic wavenumbers are r²SCAN's, the last with all but the defect's own atoms held. A free energy adds the ideal gases, those atoms' modes and an O₂'s spin states, less the chosen O's three modes for each O of the film that those atoms include or replace, and no other change in the film's vibrations or edges. To see whether the glass itself had relaxed, each of r²SCAN's forms was undone and relaxed, which can miss a gain. A form one hop away wasn't, and may include one. It's the end of a hop that was recorded, and others may end lower. In, Ga and Zn count as bonded to O, F or N within 2.65, 2.35 and 2.5 Å, and to Cl within 0.35 more. Two anions are bonded within 2.1 Å, or 2.3 with Cl. A metal's count of O leaves out an added O₂. Its bond to O is broken or made if it passes that length by 0.15 Å on both sides. Coordinates are in Å from the middle of the defect's anions, or from the O that has most of a lone hole, as are a form's distances to the chosen site and to other forms. The film's change leaves out any atom that is added or taken out, with its bonds.", "film's_making": "The film is modelled by 8 cubic, periodic and stoichiometric cells of 168 atoms, with no surface and no hydrogen of their own. A learned potential cooled each from a melt, at 10 K/ps from 1,900 to 700 K, at no pressure. r²SCAN relaxed the cells to zero pressure, though a cube keeps a shear stress of about 1 GPa, and aged them: it put a vacancy (neutral, and +2) or a proton at each O, or a hydride beside each metal atom, relaxed, undid that and relaxed again, and kept any form that was over 0.04 eV lower with no O–O or metal–metal bond. A wider search can still find lower ones. A sputtered or ALD film isn't made so, and its structure may differ.", "known_errors": "At 30 sites of ten such defects in three compositions, r²SCAN's search was repeated with up to twice the starts and other random shakes. Of their 55 forms, 51 kept their energy within 0.05 eV. The other four differed by 0.3 to 0.5 eV (20 to 35% of r²SCAN's mean gap), two each way, so a search can miss a lower form. In cells four times as large, relaxed again in r²SCAN at the lower cutoff and with no new search, 55 formation energies moved by 0.13 eV, and 39 levels by 0.12 (root mean squares; both about 9% of that gap). Those of charged added O, of two holes and of two trapped electrons moved by up to 0.5. At the same structures, 16 r²SCAN levels differed in VASP by 0.04 eV, and 47 formation energies by 0.08 (root mean squares; 3 and 6% of that gap). From each method's conduction edge, 27 two-electron levels of added O, and of N, F or Cl in an O's place, lay on average 0.60 eV higher in r²SCAN than in the RPA with G₀W₀'s edge, and 0.42 higher in HSE06 (20 and 14% of G₀W₀'s gap). DD-PBE0's and HISS's differed from the RPA's by 2 and 4% of it (root mean squares).", "lab_check": "No energy or level of this defect in an amorphous film was compared with a measurement, so those and their trends with composition are unchecked. In crystals, the enthalpies of making Zn₃N₂, GaN and InN from their metals' oxides and N₂, with O₂ given off, were compared with measured ones, at 298 K and with r²SCAN's harmonic modes. HSE06's were 8% too low (0.39 eV for each N; a root mean square), which misses our bar of 0.2 eV, DD-PBE0's 8%, r²SCAN's 6% and HISS's 3%. HSE06's changes between metals were off by 22% of the measured changes, within our bar of 50%. In crystalline ZnO, the (0/−1) level's depth under the conduction edge was compared with a measured optical threshold. HSE06's was 45% too shallow (0.95 eV), which misses our bar of 0.3 eV, r²SCAN's 72%, DD-PBE0's 30% and HISS's 27%, though a threshold can overstate a level's depth. There HSE06 puts most of the neutral form's hole on N, as is observed. The level's change between oxides is unchecked. HSE06's gap of amorphous InGaZnO₄ is 21% under measured ones, and DD-PBE0's and HISS's are 8 to 9% over.", "cell": {"atoms": "In24 Ga24 Zn24 O96", "side_Å": 12.92, "film's_density_g/cm³": 5.84}, "site": "cell 3, site 151 (In3Zn), an O that was chosen at random, apart from its cell's others", "that_O_in_the_perfect_film": {"its_metals_(and_how_many_O_each_has)": "Zn at 1.97 Å (4 O), In at 2.06 Å (5 O), In at 2.20 Å (5 O), In at 2.21 Å (6 O)", "Bader_charge_e": -1.3, "electron's_potential_energy_over_the_mean_at_O_eV": -0.24, "atoms_within_3.5_Å_of_it_xyz": "O 0.00 0.00 0.00; Zn -1.29 -0.25 1.46; In -0.93 0.96 -1.57; In 1.05 -1.55 -1.17; In 1.70 0.35 1.38; O -0.10 -0.61 -2.71; O 2.02 -1.74 0.88; O 0.17 -0.52 2.76; O 2.66 1.05 -0.43; O -2.27 -1.76 0.80; O -1.78 1.72 1.86; O 0.55 2.24 -2.16; O 1.26 2.42 1.89; O -0.15 -3.26 -1.07"}, "cell's_gap_eV": {"r²SCAN": 1.26, "HSE06": 2.38, "DD-PBE0": 3.33, "HISS": 3.27, "HSE06, relaxed": 2.4}, "calculated_static_permittivity_in_the_correction": 13.1, "charges": [{"charge": "+1", "starting_structures": "33, of which 1 shared their charge with a band, or had no bond to hold it", "it_is": "N bonded to an O", "bonds": ["O–N at 1.553 Å"], "its_anions": [{"atom": "O", "its_metals_(and_how_many_O_each_has)": "Ga at 1.91 Å (4 O), In at 2.22 Å (5 O)", "Bader_charge_e": -0.89}, {"atom": "N", "its_metals_(and_how_many_O_each_has)": "Zn at 1.96 Å (3 O), In at 2.12 Å (4 O), In at 2.25 Å (5 O), In at 2.61 Å (5 O)", "Bader_charge_e": -0.93}], "from_the_chosen_site_Å": 1.27, "film's_change": {"furthest_move": "O by 1.56 Å", "move_over_0.5_Å": "3 O and 1 In", "bonds_broken": "1 In–O and 1 Zn–O", "bonds_made": "1 In–O and 1 Ga–O"}, "atoms_within_3.5_Å_xyz": "O -0.08 -0.73 -0.25; N 0.08 0.73 0.25; In 1.85 0.09 -0.97; Zn -0.96 0.90 1.90; Ga -0.94 -1.97 0.93; In -0.58 1.99 -1.32; O 0.55 0.66 -2.61; O -2.06 -0.72 1.77; O 2.56 -0.57 1.08; In 2.10 1.38 1.78; O 0.62 0.59 3.11; O 0.26 -2.55 2.13", "its_own_atoms'_wavenumbers_cm⁻¹": [747, 649, 507, 448, 288, 220], "formation_energy_eV": {"r²SCAN": 6.42, "HSE06": 6.6, "DD-PBE0": 7.06, "HISS": 7.35, "HSE06, relaxed": 6.64}, "of_which_the_images'_correction_in_r²SCAN_eV": 0.08, "to_add_for_a_free_energy_eV": {"against": "1 bar of N₂ and 0.2 bar of O₂", "100 °C": -0.08}}, {"charge": "0", "starting_structures": "7, of which 1 shared their charge with a band, or had no bond to hold it", "its_anions": [{"atom": "N", "its_metals_(and_how_many_O_each_has)": "Zn at 1.99 Å (3 O), In at 2.10 Å (4 O), In at 2.19 Å (4 O), In at 2.26 Å (5 O)", "Bader_charge_e": -1.19, "spin": 0.69}], "atoms_with_at_least_0.1_of_the_hole's_spin": [{"atom": "N", "its_metals_(and_how_many_O_each_has)": "Zn at 1.99 Å (3 O), In at 2.10 Å (4 O), In at 2.19 Å (4 O), In at 2.26 Å (5 O)", "Bader_charge_e": -1.19, "spin": 0.69, "is_the_defect's_own_atom": true}], "from_the_chosen_site_Å": 0.05, "film's_change": {"furthest_move": "O by 0.47 Å", "bonds_made": "1 Ga–O"}, "atoms_within_3.5_Å_xyz": "N 0.00 0.00 0.00; Zn -1.28 -0.16 1.52; In -0.99 0.96 -1.58; In 1.03 -1.52 -1.21; In 1.70 0.30 1.46; O -0.09 -0.55 -2.79; O 2.06 -1.76 0.97; O 2.64 1.08 -0.36; O 0.15 -0.52 2.84; O -2.16 -1.74 0.86; O 0.53 2.26 -2.11; O -1.80 1.77 1.91; O 1.25 2.39 1.93; O -0.14 -3.24 -1.04", "formation_energy_eV": {"r²SCAN": 4.81, "HSE06": 4.9, "DD-PBE0": 4.92, "HISS": 5.04, "HSE06, relaxed": 4.92}}, {"charge": "−1", "starting_structures": "23", "it_is": "a nitride ion", "its_anions": [{"atom": "N", "its_metals_(and_how_many_O_each_has)": "Zn at 1.92 Å (3 O), In at 2.04 Å (4 O), In at 2.12 Å (4 O), In at 2.15 Å (5 O)", "Bader_charge_e": -1.54}], "from_the_chosen_site_Å": 0.08, "film's_change": {"furthest_move": "O by 0.47 Å", "bonds_made": "1 Ga–O"}, "atoms_within_3.5_Å_xyz": "N 0.00 0.00 0.00; Zn -1.23 -0.31 1.43; In -0.89 1.05 -1.51; In 0.94 -1.47 -1.21; In 1.65 0.40 1.31; O -0.07 -0.45 -2.85; O 0.17 -0.48 2.84; O 2.11 -1.71 0.99; O 2.76 1.18 -0.41; O -1.77 1.81 1.87; O -2.28 -1.90 1.08; O 0.57 2.37 -2.16; O 1.28 2.50 1.88; O -0.22 -3.22 -1.05", "its_own_atoms'_wavenumbers_cm⁻¹": [718, 600, 441], "highest_filled_Kohn–Sham_level,_where_it's_over_the_valence_edge_and_lies_at_the_defect,_from_the_conduction_edge_eV": {"r²SCAN": -0.88, "HSE06": -1.85, "DD-PBE0": -2.77, "HISS": -2.64, "HSE06, relaxed": -1.93}, "formation_energy_eV": {"r²SCAN": 4.06, "HSE06": 3.76, "DD-PBE0": 3.38, "HISS": 3.56, "HSE06, relaxed": 3.75}, "of_which_the_images'_correction_in_r²SCAN_eV": 0.13, "to_add_for_a_free_energy_eV": {"against": "1 bar of N₂ and 0.2 bar of O₂", "100 °C": -0.05}}], "between_the_charges'_forms_in_r²SCAN_Å": {"+1 and 0": 1.2, "+1 and −1": 1.2, "0 and −1": 0.0}, "levels_from_the_conduction_edge_eV": {"(+1/−1)": {"r²SCAN": -1.18, "HSE06": -1.42, "DD-PBE0": -1.84, "HISS": -1.89, "HSE06, relaxed": -1.45}, "(+1/0)": {"r²SCAN": -1.6, "HSE06": -1.7, "DD-PBE0": -2.14, "HISS": -2.31, "HSE06, relaxed": -1.71}, "(0/−1)": {"r²SCAN": -0.75, "HSE06": -1.14, "DD-PBE0": -1.54, "HISS": -1.48, "HSE06, relaxed": -1.18}}, "those_levels_over_the_valence_edge_eV": {"(+1/−1)": {"r²SCAN": 0.08, "HSE06": 0.96, "DD-PBE0": 1.49, "HISS": 1.38, "HSE06, relaxed": 0.95}, "(+1/0)": {"r²SCAN": -0.35, "HSE06": 0.68, "DD-PBE0": 1.19, "HISS": 0.96, "HSE06, relaxed": 0.68}, "(0/−1)": {"r²SCAN": 0.5, "HSE06": 1.24, "DD-PBE0": 1.79, "HISS": 1.79, "HSE06, relaxed": 1.22}}, "correlation_energy_U,_the_second_electron's_level_less_the_first's_eV": {"r²SCAN": 0.85, "HSE06": 0.56, "DD-PBE0": 0.6, "HISS": 0.83, "HSE06, relaxed": 0.54}, "stablest_of_these_charges_at_the_conduction_edge,_before_any_hop": {"r²SCAN": "−1", "HSE06": "−1", "DD-PBE0": "−1", "HISS": "−1", "HSE06, relaxed": "−1"}, "those_methods_agree_on_it": true, "formation_energy_of_this_site's_bare_vacancy,_before_any_settling_elsewhere,_by_charge_eV": {"+2": {"r²SCAN": 3.18, "HSE06": 3.57, "DD-PBE0": 4.5, "HISS": 5.16, "HSE06, relaxed": 3.65}, "0": {"r²SCAN": 3.34, "HSE06": 3.1, "DD-PBE0": 3.17, "HISS": 3.58, "HSE06, relaxed": 3.12}}, "energy_of_filling_it_from_½N₂,_with_electrons_at_the_conduction_edge_eV": {"from charge 0 to −1": {"r²SCAN": 0.72, "HSE06": 0.66, "DD-PBE0": 0.21, "HISS": -0.02, "HSE06, relaxed": 0.62}, "from charge +2 to −1": {"r²SCAN": 0.88, "HSE06": 0.2, "DD-PBE0": -1.12, "HISS": -1.6, "HSE06, relaxed": 0.1}}, "notes": ["In r²SCAN the level (+1/0) is under the valence edge, so that charge's holes would rather be in the band."], "note_on_the_runs": "A run of rough relaxations has up to four, with the time of all and the steps of the longest.", "run_times": ["rough r²SCAN relaxations of a search, in our DFT code, 33 runs (168 atoms): 67 to 1,447 s each on 4 vCPUs (AMD EPYC, Intel Xeon).", "relaxations with a learned potential, and not DFT, 2 runs (168 atoms): 8 to 10 s each on one shared H100.", "r²SCAN relaxation and single point, in our DFT code, 7 runs (168 atoms): 182 to 1,130 s each on 8 vCPUs (AMD EPYC, Intel Xeon).", "single points in HSE06, DD-PBE0, HISS, with the search for lower states, in our DFT code, 3 runs (168 atoms): 43 to 104 s each on one H100.", "HSE06 relaxation and single point, in our DFT code, 3 runs (168 atoms): 25 to 59 s each on one H100.", "r²SCAN force constants by finite differences, in our DFT code, 3 runs (168 atoms): 259 to 476 s each on 8 vCPUs (AMD EPYC, Intel Xeon).", "the molecule N₂ in each method, with its modes, in our DFT code (2 atoms): 578 s on 8 vCPUs (Intel Xeon).", "the molecule O₂ in each method, in our DFT code (2 atoms): 231 s on 8 vCPUs (AMD EPYC).", "single points in HSE06, DD-PBE0, HISS, with the search for lower states, in our DFT code (168 atoms): 38 s on one H200.", "HSE06 relaxation and single point, in our DFT code (168 atoms): 26 s on one H200.", "single points in r²SCAN, HSE06, DD-PBE0, HISS, with the search for lower states, in our DFT code (168 atoms): 125 s on one H200.", "single points in HSE06, with the search for lower states, in our DFT code (168 atoms): 37 s on one H200."]}